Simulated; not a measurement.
{"formula": "C22H42", "space_group": "P-1", "property": "electric field gradients and quadrupole couplings", "method": {"name": "r²SCAN+rVV10", "program": "dft", "known_error": "In our tests on 74 crystals, 83 quadrupole couplings of various elements lay typically 10% from the measured ones, and within 25% four times in five, though small ones can be far off."}, "notes": ["The gradients are for atoms at rest. Vzz is the tensor's principal value of largest size. A coupling is the size of eQVzz/h, for the isotope's tabulated quadrupole moment Q (Stone, IAEA, INDC(NDS)-0833, 2021). A site's number counts its element's sites in the structure's order.", "Our tests had no ²H. Where water or a CH₃, NH₃ or NH₄ group turns, a measured coupling is an average, and can be far smaller.", "The remaining notes are on the crystal's structure and ground state.", "In a crystal of molecules, the gap in r²SCAN+rVV10 was typically 35 to 45% narrower than by G₀W₀ in our tests."], "caution": "Some of these results are doubtful; see the notes after them.", "values": {"sites": {"C1": {"Vzz_1e21_V_per_m2": 2.15, "asymmetry": 0.86}, "C2": {"Vzz_1e21_V_per_m2": 0.61, "asymmetry": 0.25}, "C3": {"Vzz_1e21_V_per_m2": 2.12, "asymmetry": 0.56}, "C4": {"Vzz_1e21_V_per_m2": -0.7, "asymmetry": 0.75}, "C5": {"Vzz_1e21_V_per_m2": 0.63, "asymmetry": 0.52}, "C6": {"Vzz_1e21_V_per_m2": -0.31, "asymmetry": 0.69}, "C7": {"Vzz_1e21_V_per_m2": 0.34, "asymmetry": 0.38}, "C8": {"Vzz_1e21_V_per_m2": 0.66, "asymmetry": 0.05}, "C9": {"Vzz_1e21_V_per_m2": 0.66, "asymmetry": 0.48}, "C10": {"Vzz_1e21_V_per_m2": 0.55, "asymmetry": 0.39}, "C11": {"Vzz_1e21_V_per_m2": 0.65, "asymmetry": 0.43}, "H1": {"Vzz_1e21_V_per_m2": 2.8, "asymmetry": 0.03, "Vzz_axis": "towards a neighbouring C", "isotope": "2H", "quadrupole_coupling_size_MHz": 0.194, "highest_NQR_line_MHz": 0.147}, "H2": {"Vzz_1e21_V_per_m2": 2.8, "asymmetry": 0.03, "Vzz_axis": "towards a neighbouring C", "isotope": "2H", "quadrupole_coupling_size_MHz": 0.194, "highest_NQR_line_MHz": 0.147}, "H3": {"Vzz_1e21_V_per_m2": 2.84, "asymmetry": 0.01, "Vzz_axis": "towards a neighbouring C", "isotope": "2H", "quadrupole_coupling_size_MHz": 0.196, "highest_NQR_line_MHz": 0.148}, "H4": {"Vzz_1e21_V_per_m2": 2.89, "asymmetry": 0.03, "Vzz_axis": "towards a neighbouring C", "isotope": "2H", "quadrupole_coupling_size_MHz": 0.2, "highest_NQR_line_MHz": 0.151}, "H5": {"Vzz_1e21_V_per_m2": 2.79, "asymmetry": 0.03, "Vzz_axis": "towards a neighbouring C", "isotope": "2H", "quadrupole_coupling_size_MHz": 0.193, "highest_NQR_line_MHz": 0.146}, "H6": {"Vzz_1e21_V_per_m2": 2.89, "asymmetry": 0.03, "Vzz_axis": "towards a neighbouring C", "isotope": "2H", "quadrupole_coupling_size_MHz": 0.2, "highest_NQR_line_MHz": 0.151}, "H7": {"Vzz_1e21_V_per_m2": 2.7, "asymmetry": 0.01, "Vzz_axis": "towards a neighbouring C", "isotope": "2H", "quadrupole_coupling_size_MHz": 0.187, "highest_NQR_line_MHz": 0.14}, "H8": {"Vzz_1e21_V_per_m2": 2.87, "asymmetry": 0.09, "Vzz_axis": "towards a neighbouring C", "isotope": "2H", "quadrupole_coupling_size_MHz": 0.198, "highest_NQR_line_MHz": 0.153}, "H9": {"Vzz_1e21_V_per_m2": 2.9, "asymmetry": 0.02, "Vzz_axis": "towards a neighbouring C", "isotope": "2H", "quadrupole_coupling_size_MHz": 0.2, "highest_NQR_line_MHz": 0.151}, "H10": {"Vzz_1e21_V_per_m2": 2.82, "asymmetry": 0.02, "Vzz_axis": "towards a neighbouring C", "isotope": "2H", "quadrupole_coupling_size_MHz": 0.195, "highest_NQR_line_MHz": 0.147}, "H11": {"Vzz_1e21_V_per_m2": 2.91, "asymmetry": 0.02, "Vzz_axis": "towards a neighbouring C", "isotope": "2H", "quadrupole_coupling_size_MHz": 0.201, "highest_NQR_line_MHz": 0.152}, "H12": {"Vzz_1e21_V_per_m2": 2.76, "asymmetry": 0.01, "Vzz_axis": "towards a neighbouring C", "isotope": "2H", "quadrupole_coupling_size_MHz": 0.191, "highest_NQR_line_MHz": 0.144}, "H13": {"Vzz_1e21_V_per_m2": 2.77, "asymmetry": 0.03, "Vzz_axis": "towards a neighbouring C", "isotope": "2H", "quadrupole_coupling_size_MHz": 0.191, "highest_NQR_line_MHz": 0.145}, "H14": {"Vzz_1e21_V_per_m2": 2.79, "asymmetry": 0.03, "Vzz_axis": "towards a neighbouring C", "isotope": "2H", "quadrupole_coupling_size_MHz": 0.193, "highest_NQR_line_MHz": 0.146}, "H15": {"Vzz_1e21_V_per_m2": 2.8, "asymmetry": 0.02, "Vzz_axis": "towards a neighbouring C", "isotope": "2H", "quadrupole_coupling_size_MHz": 0.194, "highest_NQR_line_MHz": 0.146}, "H16": {"Vzz_1e21_V_per_m2": 2.87, "asymmetry": 0.03, "Vzz_axis": "towards a neighbouring C", "isotope": "2H", "quadrupole_coupling_size_MHz": 0.198, "highest_NQR_line_MHz": 0.15}, "H17": {"Vzz_1e21_V_per_m2": 2.8, "asymmetry": 0.03, "Vzz_axis": "towards a neighbouring C", "isotope": "2H", "quadrupole_coupling_size_MHz": 0.194, "highest_NQR_line_MHz": 0.147}, "H18": {"Vzz_1e21_V_per_m2": 2.8, "asymmetry": 0.03, "Vzz_axis": "towards a neighbouring C", "isotope": "2H", "quadrupole_coupling_size_MHz": 0.193, "highest_NQR_line_MHz": 0.146}, "H19": {"Vzz_1e21_V_per_m2": 2.8, "asymmetry": 0.02, "Vzz_axis": "towards a neighbouring C", "isotope": "2H", "quadrupole_coupling_size_MHz": 0.193, "highest_NQR_line_MHz": 0.146}, "H20": {"Vzz_1e21_V_per_m2": 2.81, "asymmetry": 0.02, "Vzz_axis": "towards a neighbouring C", "isotope": "2H", "quadrupole_coupling_size_MHz": 0.194, "highest_NQR_line_MHz": 0.147}, "H21": {"Vzz_1e21_V_per_m2": 2.78, "asymmetry": 0.03, "Vzz_axis": "towards a neighbouring C", "isotope": "2H", "quadrupole_coupling_size_MHz": 0.192, "highest_NQR_line_MHz": 0.145}}}, "structure": {"cell": {"a": 6.072, "b": 8.08, "c": 10.425, "alpha": 87.68, "beta": 87.51, "gamma": 68.33}, "sites": [["C", "2i", 0.0145, 0.2264, 0.3003], ["C", "2i", 0.0152, 0.9213, 0.2514], ["C", "2i", 0.0448, 0.2811, 0.4161], ["C", "2i", 0.0817, 0.5512, 0.5119], ["C", "2i", 0.1389, 0.4709, 0.8109], ["C", "2i", 0.1695, 0.0346, 0.262], ["C", "2i", 0.1788, 0.6476, 0.7889], ["C", "2i", 0.1866, 0.709, 0.926], ["C", "2i", 0.3134, 0.0305, 0.1357], ["C", "2i", 0.3528, 0.9357, 0.3631], ["C", "2i", 0.4244, 0.617, 0.7262], ["H", "2i", 0.0378, 0.5022, 0.146], ["H", "2i", 0.064, 0.0923, 0.6546], ["H", "2i", 0.0351, 0.7089, 0.9856], ["H", "2i", 0.128, 0.0245, 0.8157], ["H", "2i", 0.1262, 0.7879, 0.22], ["H", "2i", 0.1531, 0.3969, 0.7242], ["H", "2i", 0.1394, 0.5895, 0.418], ["H", "2i", 0.1863, 0.1892, 0.4728], ["H", "2i", 0.2069, 0.0576, 0.0509], ["H", "2i", 0.2419, 0.4607, 0.5566], ["H", "2i", 0.2009, 0.8386, 0.9307], ["H", "2i", 0.2698, 0.9225, 0.4561], ["H", "2i", 0.2683, 0.3845, 0.8782], ["H", "2i", 0.3445, 0.6126, 0.9703], ["H", "2i", 0.4003, 0.1273, 0.1362], ["H", "2i", 0.4426, 0.5692, 0.6288], ["H", "2i", 0.4515, 0.8984, 0.1253], ["H", "2i", 0.4521, 0.8012, 0.3297], ["H", "2i", 0.4797, 0, 0.3763], ["H", "2i", 0.4582, 0.7409, 0.7211], ["H", "2i", 0.4364, 0.4801, 0.2167]], "relaxed_in": "r²SCAN+rVV10", "starting_structure": "a measured one from the Crystallography Open Database"}, "ground_state": {"method": "r²SCAN+rVV10", "program": "dft", "energy_above_hull_meV_per_atom": 84, "magnetic_order": "none"}, "notes_on_the_results": {"notes": ["Where the asymmetry is near 1, Vzz's sign and axis say little.", "The remaining notes are on the crystal's structure and ground state.", "Its volume ends 7% smaller than in the measured structure from which it began. The calculation leaves out thermal and zero-point expansion."]}, "run_times": {"this_property": ["r²SCAN+rVV10 single point with electric field gradients (64 atoms, 90 k-points): 14 s on 16 vCPUs (AMD EPYC)."]}}